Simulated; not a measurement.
{"formula": "SrCu2O4", "space_group": "I4_1/a", "property": "Seebeck coefficient against doping and temperature", "of": {"carriers": "electrons"}, "method": {"name": "Boltzmann equation at a constant relaxation time, on r²SCAN's bands with spin–orbit coupling", "program": "The DFT code and BoltzTraP2 26.3.1"}, "notes": ["BoltzTraP2 interpolated the bands from 102 k-points that symmetry leaves distinct, and misses further points near the edges by about 2 meV.", "Each mass is that of one parabolic band with as many electrons and the same conductivity or Seebeck coefficient. Those are of the electrons alone, and count the undoped crystal's own among them.", "The values without an axis are for grains of all orientations side by side.", "While one sign of carrier conducts, the coefficient depends on how the relaxation time changes with energy, and not on its length. The second set of values has scattering in proportion to the density of states, which in doped crystals missed measurements by more, nearly always falling short, and sometimes had the wrong sign.", "Doping only moves the Fermi level in the static crystal's bands, which is crude at 10²¹ per cm³. Phonon drag and polarons are left out, and whether the crystal can be so doped or so heated isn't calculated.", "The remaining notes are on the crystal's structure and ground state.", "In our tests on oxides and fluorides of Cu or Ag that is beyond divalent, the gap in r²SCAN was typically 45 to 65% narrower than HSE06's, which may itself be too wide."], "caution": "Some of these results are doubtful; see the notes after them.", "values": {"net_doping_per_cm3": [1e+18, 1e+19, 1e+20, 1e+21], "seebeck_coefficient_microvolt_per_K": {"300 K": [-710, -512, -314, -126], "600 K": [-759, -578, -380, -184], "900 K": [-192, -451, -416, -223]}, "seebeck_coefficient_with_scattering_by_density_of_states_microvolt_per_K": {"300 K": [-671, -473, -276, -88], "600 K": [-734, -542, -344, -151], "900 K": [-449, -526, -395, -204]}, "seebeck_coefficient_by_axis_microvolt_per_K": {"a": {"300 K": [-702, -503, -306, -117], "600 K": [-747, -565, -367, -170], "900 K": [-198, -446, -404, -210]}, "c": {"300 K": [-731, -533, -335, -147], "600 K": [-782, -602, -404, -208], "900 K": [-182, -459, -436, -241]}}, "conductivity_over_relaxation_time_1e18_per_ohm_m_s": {"300 K": [0.0054, 0.054, 0.54, 5.2], "600 K": [0.0045, 0.044, 0.44, 4.0], "900 K": [0.031, 0.048, 0.35, 3.2]}, "conductivity_over_relaxation_time_by_axis_1e18_per_ohm_m_s": {"a": {"300 K": [0.0058, 0.058, 0.58, 5.3], "600 K": [0.0045, 0.044, 0.43, 3.9], "900 K": [0.029, 0.045, 0.32, 2.9]}, "c": {"300 K": [0.0046, 0.046, 0.46, 5.0], "600 K": [0.0046, 0.045, 0.45, 4.4], "900 K": [0.037, 0.056, 0.4, 3.8]}}, "undoped_seebeck_coefficient_microvolt_per_K": {"600 K": -266, "900 K": -141}, "undoped_seebeck_coefficient_with_scattering_by_density_of_states_microvolt_per_K": {"600 K": -676, "900 K": -425}, "undoped_seebeck_coefficient_by_axis_microvolt_per_K": {"a": {"600 K": -291, "900 K": -149}, "c": {"600 K": -221, "900 K": -129}}, "undoped_conductivity_over_relaxation_time_1e18_per_ohm_m_s": {"600 K": 0.00084, "900 K": 0.031}, "undoped_conductivity_over_relaxation_time_by_axis_1e18_per_ohm_m_s": {"a": {"600 K": 0.00081, "900 K": 0.028}, "c": {"600 K": 0.0009, "900 K": 0.036}}, "undoped_carriers_of_each_sign_per_cm3": {"600 K": 1.3e+17, "900 K": 5.5e+18}, "fermi_level_above_the_conduction_band_bottom_eV": {"300 K": [-0.15, -0.09, -0.03, 0.05], "600 K": [-0.36, -0.24, -0.12, 0.01], "900 K": [-0.45, -0.39, -0.23, -0.04]}, "conductivity_mass_in_electron_masses": {"300 K": [5.2, 5.2, 5.2, 5.4], "600 K": [6.4, 6.4, 6.4, 7.0], "900 K": [8.1, 8.1, 8.1, 8.7]}, "seebeck_mass_in_electron_masses": {"300 K": [5.3, 5.3, 5.3, 4.8], "600 K": [4.5, 4.5, 4.4, 4.2], "900 K": [4.0, 4.0, 4.0, 3.9]}, "highest_power_factor_over_relaxation_time_1e10_W_per_m_K2_s": {"300 K": 8.7, "600 K": 14, "900 K": 16}, "doping_at_that_power_factor_per_cm3": {"300 K": 6e+20, "600 K": 1e+21, "900 K": 1e+21}, "seebeck_coefficient_at_that_power_factor_microvolt_per_K": {"300 K": -161, "600 K": -184, "900 K": -223}, "gap_of_these_bands_eV": 1.02}, "structure": {"origin_choice": 2, "cell": {"a": 5.954, "c": 9.464}, "sites": [["Sr", "4a", 0, 0.25, 0.125], ["Cu", "8d", 0, 0, 0.5], ["O", "16f", 0.1426, 0.0103, 0.3283]], "relaxed_in": "r²SCAN", "starting_structure": "a calculated one, made by putting other elements into a structure from the Materials Project or the Crystallography Open Database and relaxing it with the learned potential PET-OMat"}, "ground_state": {"method": "r²SCAN", "program": "dft", "energy_above_hull_meV_per_atom": 0, "magnetic_order": "none"}, "notes_on_the_results": {"notes": ["The undoped crystal's own electrons and holes change the coefficient by 10 μV/K or more up to 10¹⁸ per cm³ at 600 K and up to 10¹⁹ at 900 K, and the second set's often at heavier doping and lower temperature too. Those values hang on the gap, and on giving electrons and holes the same relaxation time. r²SCAN usually makes a gap too narrow. HSE06 gives these bands a gap of 2.30 eV.", "The electrons are so heavy that they may hop rather than move in bands, which the calculation assumes.", "The bands have a gap of 1.02 eV, against a gap of 1.02 eV without spin–orbit coupling.", "Within 0.3 eV of their bottom, the conduction bands have minima at Γ (one valley) and at the zone-boundary point k = (0.5, 0.5, 0) (2 valleys, 0.24 eV higher). Here k is in the reciprocal axes of the conventional cell. Valleys with a barrier of under 15 meV between them count as one.", "The undoped values hang on the gap, and the coefficient above all on the assumption that electrons and holes have the same relaxation time. At 600 K the coefficient can be tens of μV/K off, since the sums count no state over 18 kT from the Fermi level. At 300 K the gap is too wide for the sums to give them.", "The highest power factor is sought among the dopings of 10¹⁷ to 10²¹ per cm³ that give the coefficient the carriers' own sign, and leave the Fermi level within 0.5 eV of the gap. At 600 and 900 K it is still rising at one of those limits."], "on_the_method": {"known_error": "In our only tests with gaps over 1 eV in r²SCAN, on three oxides and TiCoSb, whose gaps reach 2.2 eV, it fell short of all 14 measured coefficients, typically by a third."}}, "run_times": {"this_property": ["r²SCAN+SOC single point with band energies, 2 runs (14 atoms, 4×4×4 k-mesh): 16 s (bands at 39 k-points) and 27 s (bands at 95 k-points) on 16 vCPUs (AMD EPYC).", "BoltzTraP2, band interpolation and Boltzmann transport (14 atoms, 15 bands, 102 irreducible k-points): 7 s on 4 vCPUs (AMD EPYC).", "BoltzTraP2, band interpolation and search for valleys (14 atoms, 15 bands, 102 irreducible k-points): 3 s on 4 vCPUs (AMD EPYC).", "Together these used 12 vCPU-minutes."]}}